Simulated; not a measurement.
{"formula": "C12H11Cl2HgNO3", "space_group": "P-1", "property": "refractive index and optical absorption", "method": {"name": "r²SCAN+rVV10 by independent particles, moved to HSE06's gap, without excitons, local fields, phonons or spin–orbit coupling", "program": "dft", "known_error": "In our tests on three crystals of molecules or rare-gas atoms the refractive index was 6 to 9% too high, partly because their relaxed cells are denser than the measured ones."}, "notes": ["Local fields, which are strong in a molecule or a molecular ion, would lower the index most along its bonds, and can halve the birefringence, though they hardly changed a carbonate's. If p, d or f levels of Hg form a band edge, spin–orbit coupling mixes them, which can brighten a weak or forbidden transition, though not one that parity forbids, and can shrink the spread between polarisations.", "The onsets rest on HSE06's gap, which is too narrow in such crystals, and leave out excitons, which lower a real edge and so take back much of that error, or reverse it. In our two tests, that gap lay 0.3 and 0.4 eV above the measured edge of absorption.", "Coordinates of k are in the reciprocal axes of the conventional cell.", "The remaining notes are on the crystal's structure and ground state.", "In a crystal of molecules, the gap in r²SCAN+rVV10 was typically 35 to 45% narrower than by G₀W₀ in our tests."], "values": {"refractive_index_at_long_wavelengths": 1.84, "electronic_permittivity": 3.38, "refractive_index_at_589_nm": 1.89, "refractive_index_at_589_nm_by_polarisation": {"at 26° from a": 1.7, "at 40° from b": 1.93, "at 53° from c": 2.05}, "birefringence_at_long_wavelengths": 0.294, "birefringence_at_589_nm": 0.345, "abbe_number": 18, "onset_of_direct_absorption_at_1_per_μm_eV": 3.45, "onset_above_band_gap_eV": 0.0, "onset_of_direct_absorption_at_10_per_μm_eV": 4.62, "direct_absorption_at_589_nm_per_μm": 0, "efficiency_of_an_ideal_solar_cell_0.5_μm_thick_by_direct_absorption_percent": 1.4}, "structure": {"cell": {"a": 7.047, "b": 9.527, "c": 10.587, "alpha": 72.25, "beta": 76.83, "gamma": 72.54}, "sites": [["N", "2i", 0.1427, 0.1096, 0.076], ["H", "2i", 0.0932, 0.2167, 0.5498], ["H", "2i", 0.0915, 0.5612, 0.3617], ["H", "2i", 0.1683, 0.0219, 0.477], ["H", "2i", 0.2525, 0.2437, 0.9008], ["H", "2i", 0.2979, 0.5924, 0.1378], ["H", "2i", 0.2977, 0.3138, 0.6808], ["H", "2i", 0.3504, 0.9876, 0.5802], ["H", "2i", 0.3563, 0.4237, 0.5142], ["H", "2i", 0.4292, 0.0291, 0.7937], ["H", "2i", 0.4177, 0.7649, 0.9252], ["H", "2i", 0.4826, 0.6146, 0.365], ["Hg", "2i", 0.0277, 0.3335, 0.1714], ["C", "2i", -0.0018, 0.8009, 0.3523], ["C", "2i", 0.012, 0.9448, 0.2779], ["C", "2i", 0.1034, 0.6738, 0.3013], ["C", "2i", 0.1317, 0.9669, 0.1489], ["C", "2i", 0.2181, 0.6901, 0.177], ["C", "2i", 0.2325, 0.8369, 0.0981], ["C", "2i", 0.2332, 0.9431, 0.565], ["C", "2i", 0.2463, 0.1278, 0.9537], ["C", "2i", 0.3245, 0.7896, 0.5365], ["C", "2i", 0.3407, 0.8615, 0.967], ["C", "2i", 0.346, 0.0069, 0.8943], ["C", "2i", 0.4179, 0.3415, 0.6008], ["O", "2i", 0.087, 0.9265, 0.6811], ["O", "2i", 0.269, 0.6752, 0.5956], ["O", "2i", 0.4742, 0.7999, 0.4343], ["Cl", "2i", 0.2636, 0.5054, 0.9214], ["Cl", "2i", 0.2935, 0.2671, 0.2999]], "relaxed_in": "r²SCAN+rVV10", "starting_structure": "a measured one from the Crystallography Open Database"}, "ground_state": {"method": "r²SCAN+rVV10", "program": "dft", "energy_above_hull_meV_per_atom": 239, "magnetic_order": "none"}, "notes_on_the_results": {"notes": ["Every transition is moved up by 0.74 eV, which makes the least direct gap 3.45 eV, as in HSE06. That is also its band gap.", "The transition across r²SCAN+rVV10's least direct gap, at the zone-boundary point k = (0.5, 0, 0.5), is weak: its Kane energy 2|p|²/m is 0.31 eV, as a mean over polarisations. The first transition at that point whose mean Kane energy is 1 eV or more lies 1.19 eV higher.", "Some polarisation reaches 1 per μm at 3.45 eV, and at 4.28 eV all of them do, a spread of 0.83 eV. The first polarisation lies at 46° from b and the last at 14° from a, 72° apart.", "Up to 10 eV, the mean ε₂, smoothed by 0.1 eV, has 6 peaks, of which the lowest in energy and the most prominent are 0.68 at 3.6 eV, 5.0 at 4.8 eV, 3.2 at 5.9 eV and 2.8 at 6.6 eV.", "The mean indices, the absorption, its onsets and the efficiency are from n and k averaged over the three principal polarisations, whose permittivities are the eigenvalues of the complex tensor. The electronic permittivity is the mean of those eigenvalues in the static limit, and so needn't be the mean index squared.", "The remaining notes are on the crystal's structure and ground state.", "Its volume ends 5% smaller than in the measured structure from which it began. The calculation leaves out thermal and zero-point expansion."]}, "run_times": {"this_property": ["HSE06 single point with band energies (60 atoms, 18 k-points, bands at 6 k-points): 55 s on 32 vCPUs (Intel Xeon).", "r²SCAN+rVV10 single point with independent-particle optics (60 atoms, 24 k-points, 267 bands, k·p interpolation between the k-points): 32 s on 16 vCPUs (AMD EPYC).", "r²SCAN+rVV10 single point with independent-particle optics (60 atoms, 24 k-points, 1 k-point for the optics, 86 empty bands): 54 s on 16 vCPUs (Intel Xeon).", "Together these used 52 vCPU-minutes."]}}